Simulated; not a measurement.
{"formula": "Tl3Mn2Br2Cl5", "space_group": "I4/mmm", "property": "band gap", "method": {"name": "HSE06, without phonons or spin–orbit coupling, but for the values that name the coupling", "program": "dft", "known_error": "In our tests on 44 magnetic insulators of 3d metals, HSE06 missed the measured gap, mostly an edge of absorption, by 0.7 eV on average, and was usually too wide."}, "notes": ["Whether the gap is direct is judged in the zone of the magnetic cell, which is twice as large as the crystal's primitive cell and folds its bands.", "Excitations within a partly filled d shell can absorb light far below this gap.", "That is with the moments along c, and is only an estimate, since a magnet's band edges may be other states in the two methods.", "The remaining notes are on the crystal's structure and ground state.", "r²SCAN+U+rVV10 can choose the wrong magnetic order, or give one to a crystal that really has none."], "values": {"band_gap_eV": 4.54, "gap_type": "direct", "least_direct_gap_eV": 4.54, "band_gap_with_spin_orbit_eV": 4.22, "sizes_of_the_largest_moments_within_atomic_spheres_μB": {"Mn": 4.43}}, "structure": {"cell": {"a": 4.978, "c": 26.379}, "sites": [["Tl", "2a", 0, 0, 0], ["Tl", "4e", 0, 0, 0.1792], ["Mn", "4e", 0, 0, 0.4039], ["Br", "4e", 0, 0, 0.3031], ["Cl", "2b", 0, 0, 0.5], ["Cl", "8g", 0, 0.5, 0.0926]], "relaxed_in": "r²SCAN+U+rVV10 (U = 1.7 eV on Mn)", "starting_structure": "a calculated one from the Alexandria database"}, "ground_state": {"method": "r²SCAN+U+rVV10", "program": "dft", "energy_above_hull_meV_per_atom": 9, "band_gap_eV": 3.97, "band_gap_with_spin_orbit_eV": 3.65, "magnetic_order": "antiferromagnetic"}, "notes_on_the_results": {"notes": ["The gap with spin–orbit coupling is HSE06's, less the 0.32 eV that the coupling takes from the gap in r²SCAN+U+rVV10 on this structure."]}, "run_times": {"this_property": ["HSE06 single point with band energies (24 atoms, 15 k-points, bands at 10 k-points, spin-polarised): 51 s on 32 vCPUs (Intel Xeon)."]}}